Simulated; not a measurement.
{"formula": "Co3TeO6", "space_group": "R3", "property": "infrared spectrum", "method": {"name": "r²SCAN+U (U = 2.3 eV on Co), from the harmonic vibrations at Γ and the Born charges, with those charges from Berry phases, and with the electronic permittivity in HSE06", "program": "dft", "known_error": "In our tests of r²SCAN on 200 measured infrared and Raman lines of 41 crystals, half of the frequencies were within 1.6% and nine in ten within 7%, soft ones worst, but no intensity was compared with a measurement; none of those tests was on a magnet."}, "notes": ["In our tests HSE06's electronic permittivity was 5% below the measured one in MnO, and 7 to 25% below PBEsol+U's in four oxides.", "By symmetry, the optical modes are 9A + 9E, seen in both Raman and infrared spectra.", "Only a few kinds of bond are examined in naming a mode's motion, so it may also stretch others.", "The lines are at their harmonic, transverse frequencies. Stability away from Γ wasn't calculated. Intensities are areas, averaged over directions and for a mole of the formula as it's written. A relative one has the largest as 100. Brackets give the direction of the field that is absorbed. Only the main shares of the kinetic energy are given.", "The values leave out spin–orbit coupling.", "The remaining notes are on the crystal's structure and ground state.", "In our tests on oxides, the gap in r²SCAN with a U missed measured ones by 0.5 eV on average, and was about as often too wide as too narrow.", "r²SCAN+U can choose the wrong magnetic order, or give one to a crystal that really has none."], "caution": "The crystal's structure or ground state is in some doubt; see the notes after the results.", "structure": {"cell": {"a": 5.208, "c": 13.8}, "sites": [["Co", "3a", 0, 0, 0], ["Co", "3a", 0, 0, 0.2141], ["Co", "3a", 0, 0, 0.4925], ["Te", "3a", 0, 0, 0.7029], ["O", "9b", 0.033, 0.3347, 0.7736], ["O", "9b", 0.0468, 0.6756, 0.2802]], "relaxed_in": "r²SCAN+U (U = 2.3 eV on Co)", "starting_structure": "a calculated one from the Open Quantum Materials Database"}, "values": {"infrared_active_lines": 18, "strongest_line_cm-1": 430, "its_intensity_km_per_mol": 1788, "total_intensity_km_per_mol": 6002, "highest_polar_longitudinal_frequency_cm-1": 703, "lines": [{"frequency_cm-1": 134, "symmetry": "A (∥ c)", "relative_intensity": 2, "raman_active": true, "kinetic_energy": "Co 82%"}, {"frequency_cm-1": 186, "symmetry": "A (∥ c)", "relative_intensity": 0, "raman_active": true, "kinetic_energy": "Co 95%"}, {"frequency_cm-1": 193, "symmetry": "E (⊥ c)", "relative_intensity": 2, "raman_active": true, "kinetic_energy": "Co 67%, O 31%"}, {"frequency_cm-1": 210, "symmetry": "A (∥ c)", "relative_intensity": 36, "raman_active": true, "kinetic_energy": "Co 62%, O 35%"}, {"frequency_cm-1": 211, "symmetry": "E (⊥ c)", "relative_intensity": 1, "raman_active": true, "kinetic_energy": "Co 88%"}, {"frequency_cm-1": 249, "symmetry": "E (⊥ c)", "relative_intensity": 6, "raman_active": true, "kinetic_energy": "O 47%, Co 37%, Te 16%"}, {"frequency_cm-1": 261, "symmetry": "E (⊥ c)", "relative_intensity": 16, "raman_active": true, "kinetic_energy": "O 77%, Co 20%"}, {"frequency_cm-1": 311, "symmetry": "E (⊥ c)", "relative_intensity": 4, "raman_active": true, "kinetic_energy": "O 49%, Co 32%, Te 19%"}, {"frequency_cm-1": 355, "symmetry": "A (∥ c)", "relative_intensity": 17, "raman_active": true, "kinetic_energy": "O 51%, Te 35%"}, {"frequency_cm-1": 404, "symmetry": "A (∥ c)", "relative_intensity": 0, "raman_active": true, "kinetic_energy": "O 99%"}, {"frequency_cm-1": 421, "symmetry": "A (∥ c)", "relative_intensity": 11, "raman_active": true, "kinetic_energy": "O 98%", "motion": "stretches Co–O"}, {"frequency_cm-1": 430, "symmetry": "E (⊥ c)", "relative_intensity": 100, "raman_active": true, "kinetic_energy": "O 83%", "motion": "stretches Co–O"}, {"frequency_cm-1": 496, "symmetry": "E (⊥ c)", "relative_intensity": 55, "raman_active": true, "kinetic_energy": "O 91%", "motion": "stretches Co–O"}, {"frequency_cm-1": 517, "symmetry": "A (∥ c)", "relative_intensity": 15, "raman_active": true, "kinetic_energy": "O 96%", "motion": "stretches Co–O"}, {"frequency_cm-1": 561, "symmetry": "E (⊥ c)", "relative_intensity": 6, "raman_active": true, "kinetic_energy": "O 99%", "motion": "stretches Te–O and Co–O"}, {"frequency_cm-1": 618, "symmetry": "A (∥ c)", "relative_intensity": 27, "raman_active": true, "kinetic_energy": "O 93%", "motion": "stretches Te–O and Co–O"}, {"frequency_cm-1": 638, "symmetry": "E (⊥ c)", "relative_intensity": 34, "raman_active": true, "kinetic_energy": "O 95%", "motion": "stretches Te–O and Co–O"}, {"frequency_cm-1": 676, "symmetry": "A (∥ c)", "relative_intensity": 0, "raman_active": true, "kinetic_energy": "O 100%", "motion": "stretches Te–O and Co–O"}]}, "ground_state": {"method": "r²SCAN+U", "program": "dft", "energy_above_hull_meV_per_atom": 7, "magnetic_order": "antiferromagnetic", "kind_of_order_is_decided_in_this_method": false}, "notes_on_the_results": {"notes": ["The Born charges, as means over directions and each element's atoms, are 2.29 for Co, 5.15 for Te and −2.00 for O. A line's dipole needn't follow from the mean Born charges, since their principal values run from −2.61 to −1.47 for O.", "The remaining notes are on the crystal's structure and ground state.", "The crystal lies 7 meV per atom above another structure of this formula, a measured one (COD 2015468) in space group C2/c.", "The magnetic order is undecided, since the lowest states are too close to rank with confidence.", "The gap depends on the order: in r²SCAN+U and on the same k-points, another state, with a net moment of 3.0 μB per formula unit, has a gap that is 0.21 eV narrower."]}, "run_times": {"this_property": ["r²SCAN+U finite-difference Γ-point phonons with their ground state (20 atoms, 75 k-points, spin-polarised): 7.3 min on 16 vCPUs (AMD EPYC).", "r²SCAN+U single point with Berry-phase polarisation, 21 runs (20 atoms, 6×6×6 k-mesh, spin-polarised): 25 s to 2.1 min each on 16 vCPUs, summing to 27 min.", "HSE06 single point (20 atoms, 25 k-points, spin-polarised): 3.0 min on 16 vCPUs (AMD EPYC).", "HSE06 DFPT permittivity and Born charges with their ground state (20 atoms, 25 k-points, further k-points of its own for the field's response, spin-polarised): 2.8 min on 32 vCPUs (AMD EPYC).", "Together these used 12 vCPU-hours."]}}